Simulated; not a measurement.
{"formula": "Hf3CrPt12", "space_group": "P4/mmm", "property": "magnetic ground state among collinear orders", "method": {"name": "r²SCAN", "program": "dft", "known_error": "On metals of V to Ni other than oxides and halides in our tests, it told rightly whether a magnet has a net moment or is an antiferromagnet in 82 of 96, made strong magnets' net moments 14% too large on average, and gave moments to 13 of 22 that have no magnetic order. Its competing phases and elements may have used any of our builds. Put on one zero, their energies agreed within 0.13 meV per atom in nine of ten, but about one magnetic run in fifty ended in another state."}, "notes": ["The moments are spins alone, and a site's is that within a sphere whose radius is about 0.4 of its atom's shortest bond.", "A label such as Pt2 counts that element's sites, in the structure's order.", "The values with spin–orbit coupling rest on a further run, with no atom moved and the spins started along c. All the others leave it out.", "The polarisation is averaged over about 0.1 eV.", "Moments that are too large can reverse the polarisation's sign, as they do in iron.", "r²SCAN puts the magnetic metals Cr, Fe and Co too low in energy beside many of their compounds, so one that has been made can seem unstable, most of all where that element is among its competing phases.", "In our tests r²SCAN made most magnetic metals' net moments too large, a few by over half. A weak moment can be several times too large, and even a large one may not be real."], "caution": "Some of these results are doubtful; see the notes after them.", "values": {"magnetic_order": "ferromagnetic", "kind_of_order_is_decided_in_this_method": false, "net_moment_μB_per_formula_unit": 3.36, "magnetisation_T": 0.16, "site_moments_μB": {"Cr": 3.39, "Pt2": -0.05}, "spin_polarisation_at_fermi_level_percent": 38, "with_spin_orbit": {"sizes_of_spin_moments_μB": {"Cr": 3.38}, "net_spin_moment_μB_per_formula_unit": 3.29}, "without_it_on_the_same_k_points": {"sizes_of_spin_moments_μB": {"Cr": 3.39}, "net_spin_moment_μB_per_formula_unit": 3.23}, "list_of_orders": [{"order": "parallel spins", "energy_meV_per_magnetic_atom": 0}, {"order": "spins opposed in none of the Cr–Cr pairs at 3.99 Å and all at 15.91 Å", "energy_meV_per_magnetic_atom": 8.5}, {"order": "spins opposed in all of the Cr–Cr pairs at 3.99 Å and half at 15.91 Å", "energy_meV_per_magnetic_atom": 34}, {"order": "spins opposed in all of the Cr–Cr pairs at 3.99 Å and all at 15.91 Å", "energy_meV_per_magnetic_atom": 37}]}, "structure": {"cell": {"a": 3.986, "c": 15.913}, "sites": [["Hf", "1a", 0, 0, 0], ["Hf", "2g", 0, 0, 0.2555], ["Cr", "1b", 0, 0, 0.5], ["Pt", "1c", 0.5, 0.5, 0], ["Pt", "1d", 0.5, 0.5, 0.5], ["Pt", "2h", 0.5, 0.5, 0.2512], ["Pt", "4i", 0, 0.5, 0.1259], ["Pt", "4i", 0, 0.5, 0.377]], "relaxed_in": "r²SCAN", "starting_structure": "a calculated one from the Alexandria database"}, "ground_state": {"method": "r²SCAN", "program": "dft", "energy_above_hull_meV_per_atom": 1}, "notes_on_the_results": {"notes": ["By their coarse meshes of k-points, the list's energies can be several meV off.", "The magnetic order is undecided, since the lowest states are too close to rank with confidence. One of them has opposed spins and no net moment, and the values are for another.", "This is the lowest state found from seven collinear starts. The list's distances and energies, per Cr, are from rougher runs with fewer k-points, on the structure relaxed from parallel spins. With the full k-points, and relaxed only where that promised a gain, the best other state lies 2.9 meV per Cr higher. The list leaves out further states, from +39 up."]}}